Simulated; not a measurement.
{"formula": "Mg3In4Sn", "space_group": "C2/m", "property": "Bader charges", "method": {"name": "r²SCAN, with Bader's analysis of the density", "program": "our DFT code", "known_error": "In our tests on over 100 crystals, our DFT code's and VASP's mean charges of an element differed by 0.01 e in the median, and by about 0.3 e at most, in perchlorates, where our DFT code's match a calculation with all the electrons."}, "notes": ["Sites are numbered by element in the order of the structure's list, and are given only where an element's atoms differ by 0.05 e or more.", "A Bader charge is not an oxidation state: in a salt it's usually smaller, and in an alloy it also counts how the atoms share the space.", "Our own script averages the atoms' charges, and gives any maximum of the density on a bond between two like atoms of a non-metal or metalloid to those atoms.", "Electrons between the atoms, as in an electride, count as an atom's unless the density has a maximum there.", "The values leave out spin–orbit coupling."], "values": {"mean_charges_e": {"Mg": 1.42, "In": -0.68, "Sn": -1.54}, "charges_of_unlike_sites_e": {"In1": -0.39, "In2": -0.98}, "mean_basin_volumes_Å3": {"Mg": 8.4, "In": 31.2, "Sn": 40.2}}, "structure": {"cell": {"a": 21.103, "b": 3.324, "c": 5.431, "beta": 92.8}, "sites": [["Mg", "2a", 0, 0, 0], ["Mg", "4i", 0.1245, 0, 0.3965], ["In", "4i", 0.251, 0, 0.7458], ["In", "4i", 0.3764, 0, 0.0999], ["Sn", "2d", 0, 0.5, 0.5]], "relaxed_in": "r²SCAN", "starting_structure": "a calculated one from the Alexandria database"}, "ground_state": {"method": "r²SCAN", "program": "our DFT code", "energy_above_hull_meV_per_atom": 63, "magnetic_order": "none"}, "run_times": {"this_property": ["Our DFT code, r²SCAN single point with Bader charges (8 atoms, 512 k-points): 12 s on 16 vCPUs (AMD EPYC)."]}}